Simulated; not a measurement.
{"material": "amorphous Al₀.₅Ga₀.₅O₀.₉₁N₀.₃₉ on monolayer WS₂", "family": "amorphous insulators on monolayer channels", "design": {"channel": "WS2", "host": "Al", "guest": "Ga", "share": 0.5, "nitrogen": 0.3}, "what": "one periodic stack of amorphous Al₀.₅Ga₀.₅O₀.₉₁N₀.₃₉ and monolayer WS₂, with two interfaces", "formula": "Al31Ga31W12H8N26O58S24", "method": "A stack is periodic, with one perfect trigonal prismatic sheet of 12 formula units between the two faces of a film of the insulator. The film was melted and quenched alone by the learned potential PET-MAD, with every mass set to 25 u, and four hydrogens on each face, which extra anions balance (two H₂O in an oxide). Restraints kept it within 21 Å, the anions apart, and each hydrogen on an anion near its face. That potential, with D3's dispersion, laid the sheet on the film and set the stack's height. Then r²SCAN+rVV10 relaxed its atoms for up to about eight steps at Γ, and r²SCAN at one other k-point lined up the sheet and the film's middle by the potentials at their atoms. The insulator's edges are medians over 6 cells of the glass alone, which PET-MAD quenched and r²SCAN relaxed. They are from PBE0 with 1/ε∞ of exact exchange, in one snapshot of PET-MAD's zero-point and 300 K vibrations. The sheet is cut from the 2H crystal, as r²SCAN+rVV10 relaxes that. Its edges are the free sheet's in HSE06, each moved as spin–orbit coupling moves r²SCAN's. The code is our DFT code, but for the crystal, the spin–orbit shifts and the glass's ε∞, which are VASP's.", "check_against_measurements": {"summary": "This method failed its check, against 20 barriers for holes by photoemission on MoS₂ and WS₂ of one or more layers. A change of insulator was 1.31 eV off (root mean square), where 0.5 was allowed and predicting no change gives 1.28. The values were 1.0 eV off, and the worst, one each of TiO₂ and ZnO, 2.5 eV. Three changes of channel on silica were 0.95 eV off, against 0.57. Six conduction edges by internal photoemission were from 0.4 eV too low to 1.4 eV too high. These figures are from before hydrogen was tethered to the anions in the melt. The channel's gap, which the barrier for electrons subtracts, is unchecked, as are the density, the permittivity and the bonds.", "properties": {}}, "caveats": ["The barriers rest on the dipoles of the film's faces, which the potential and the assumed amount of hydrogen set, and the standard errors leave that out. The potential feels no long-range field, and nothing keeps a film unpolarised. So a stack's barriers are for the film's middle, between faces whose own can differ by 2 eV. An insulator that is grown on a sheet may meet it quite differently, and its screening of the sheet's gap isn't included.", "A stack has a gap if r²SCAN gives it over 0.3 eV at its one k-point. The others are averaged in, and the mean is unsound if they are the majority.", "By our own rule, a cell is partly crystallised if its cations' strongest Bragg peak is over half a perfect crystal's. Glassy ones have 0.15 to 0.4 of it, and some lie between.", "The hybrid's gaps of these glasses can miss those of real films by about 2 eV either way. Silica's is 9.9 eV against a measured 8.9 (Afanas'ev and Stesmans, 2000).", "The quick quench leaves defects in some films, such as molecules of water, or silicon with under four anions."], "against_photoemission": "This very pair wasn't compared. In the check's Al₂O₃ on monolayer WS₂, the barrier for holes is 0.32 eV above one group's measured value. Nitrogen moves the valence edge, and this design may miss by another amount.", "this_stack": {"electron_barrier_ev": 0.274, "hole_barrier_ev": 1.912, "r2scan_gap_at_one_k_point_ev": 1.66}, "mean_of_all_stacks": {"electron_barrier_ev": 0.538, "hole_barrier_ev": 1.65, "percent_with_a_gap": 100.0}, "partly_crystallised": false, "strongest_bragg_peak_of_the_cations": 0.198, "closest_pair_across_without_hydrogen": {"atoms": "S–O", "angstrom": 2.92}, "hydrogens_on_no_anion": 0, "oxygens_with_two_or_more_hydrogens": 1, "quench_ps": 14.7, "structure_from_learned_potential": {"lattice_angstrom": [[10.97, 0.0, 0.0], [-5.485, 9.5, 0.0], [0.0, 0.0, 25.529]], "sites_fractional": [["W", 0.1986, 0.7151, 0.0643], ["S", 0.8676, 0.3832, 0.0018], ["S", 0.8652, 0.3822, 0.1248], ["W", 0.3654, 0.0488, 0.0644], ["S", 0.0335, 0.7162, 0.0027], ["S", 0.0311, 0.7145, 0.125], ["W", 0.1993, 0.2166, 0.0651], ["S", 0.8666, 0.882, 0.002], ["S", 0.8651, 0.8825, 0.1247], ["W", 0.366, 0.5494, 0.0647], ["S", 0.0343, 0.2163, 0.0029], ["S", 0.0304, 0.2148, 0.1252], ["W", 0.531, 0.881, 0.0634], ["S", 0.1999, 0.5495, 0.0033], ["S", 0.1984, 0.5484, 0.1254], ["W", 0.5327, 0.3827, 0.0636], ["S", 0.1994, 0.0513, 0.0044], ["S", 0.1985, 0.0482, 0.1259], ["W", 0.6993, 0.7159, 0.0634], ["S", 0.3645, 0.3831, 0.0036], ["S", 0.3682, 0.3834, 0.1252], ["W", 0.8669, 0.0487, 0.0631], ["S", 0.5313, 0.7144, 0.0026], ["S", 0.5336, 0.7168, 0.1252], ["W", 0.6993, 0.2181, 0.0627], ["S", 0.3642, 0.8817, 0.0029], ["S", 0.3658, 0.8817, 0.1255], ["W", 0.8655, 0.548, 0.0635], ["S", 0.53, 0.2149, 0.0024], ["S", 0.5331, 0.2165, 0.1247], ["W", 0.032, 0.8821, 0.064], ["S", 0.6993, 0.5491, 0.0023], ["S", 0.6993, 0.5497, 0.1247], ["W", 0.0321, 0.3822, 0.064], ["S", 0.6987, 0.0485, 0.0021], ["S", 0.6992, 0.0513, 0.1221], ["N", 0.7021, 0.3194, 0.5536], ["N", 0.4834, 0.7515, 0.5965], ["Ga", 0.1732, 0.9286, 0.4094], ["O", 0.3788, 0.6612, 0.3669], ["O", 0.2357, 0.0983, 0.6217], ["N", 0.1859, 0.5784, 0.6454], ["Al", 0.1896, 0.9652, 0.7591], ["N", 0.5135, 0.9651, 0.3218], ["O", 0.1731, 0.9451, 0.9003], ["Ga", 0.2977, 0.1143, 0.8752], ["N", 0.5963, 0.7226, 0.3007], ["Al", 0.1072, 0.6247, 0.4704], ["O", 0.3018, 0.276, 0.8909], ["Ga", 0.6935, 0.8499, 0.3584], ["N", 0.4436, 0.5025, 0.6687], ["Al", 0.5714, 0.2779, 0.7135], ["Al", 0.2831, 0.6672, 0.8106], ["N", 0.6379, 0.9446, 0.6946], ["Ga", 0.5165, 0.0978, 0.369], ["O", 0.7515, 0.511, 0.4354], ["O", 0.5481, 0.0402, 0.5023], ["Ga", 0.4154, 0.8735, 0.4805], ["Ga", 0.3603, 0.8157, 0.3544], ["O", 0.212, 0.7036, 0.8686], ["N", 0.0463, 0.7257, 0.4194], ["Ga", 0.0927, 0.7794, 0.546], ["O", 0.776, 0.7415, 0.3741], ["O", 0.1872, 0.7539, 0.323], ["O", 0.8779, 0.9095, 0.7373], ["N", 0.8971, 0.9494, 0.8347], ["N", 0.9389, 0.4615, 0.3458], ["Al", 0.3807, 0.249, 0.4408], ["N", 0.4343, 0.4422, 0.4248], ["O", 0.9464, 0.2544, 0.2545], ["O", 0.7004, 0.0836, 0.5956], ["O", 0.6613, 0.4642, 0.7075], ["Al", 0.889, 0.078, 0.2658], ["Ga", 0.763, 0.406, 0.3789], ["O", 0.9683, 0.6289, 0.6951], ["Ga", 0.5372, 0.8176, 0.7508], ["O", 0.2305, 0.8929, 0.7025], ["Al", 0.8628, 0.1135, 0.5673], ["Ga", 0.8611, 0.8579, 0.582], ["Ga", 0.5394, 0.5253, 0.733], ["Al", 0.8143, 0.6353, 0.6967], ["N", 0.4734, 0.7286, 0.4756], ["O", 0.363, 0.7158, 0.2582], ["Al", 0.2637, 0.2701, 0.7597], ["Ga", 0.0722, 0.411, 0.3784], ["O", 0.2295, 0.3844, 0.2182], ["O", 0.7186, 0.7042, 0.4732], ["O", 0.662, 0.4631, 0.3303], ["N", 0.5506, 0.5347, 0.5482], ["O", 0.3437, 0.6814, 0.7418], ["O", 0.5007, 0.2822, 0.6185], ["Ga", 0.571, 0.3797, 0.558], ["O", 0.6919, 0.9401, 0.422], ["O", 0.9898, 0.9982, 0.253], ["Al", 0.1394, 0.4158, 0.6043], ["Al", 0.3636, 0.5736, 0.3026], ["O", 0.178, 0.8782, 0.2408], ["Ga", 0.969, 0.6162, 0.7861], ["N", 0.0157, 0.89, 0.5411], ["O", 0.3544, 0.9292, 0.4112], ["O", 0.17, 0.4655, 0.3151], ["N", 0.9471, 0.6104, 0.8676], ["Al", 0.6172, 0.1893, 0.6092], ["Ga", 0.4763, 0.398, 0.353], ["O", 0.3904, 0.4289, 0.3011], ["Ga", 0.3012, 0.5431, 0.6913], ["O", 0.207, 0.3049, 0.6213], ["O", 0.3883, 0.2378, 0.7104], ["N", 0.0071, 0.2221, 0.4077], ["N", 0.688, 0.2156, 0.4056], ["O", 0.9315, 0.7214, 0.3018], ["N", 0.5963, 0.6905, 0.7773], ["Ga", 0.792, 0.7898, 0.7967], ["O", 0.2289, 0.0864, 0.457], ["Al", 0.6737, 0.8386, 0.4783], ["Ga", 0.2842, 0.6957, 0.5833], ["O", 0.3244, 0.5452, 0.8455], ["O", 0.4318, 0.2132, 0.3778], ["Al", 0.5641, 0.9293, 0.6255], ["Al", 0.9666, 0.0719, 0.7789], ["O", 0.4305, 0.4017, 0.7871], ["Al", 0.0535, 0.9036, 0.2838], ["O", 0.1058, 0.8109, 0.7965], ["Al", 0.0596, 0.0278, 0.4918], ["Al", 0.8889, 0.395, 0.5459], ["Ga", 0.6605, 0.2217, 0.4841], ["O", 0.7163, 0.9812, 0.2322], ["N", 0.1536, 0.4914, 0.4457], ["N", 0.2434, 0.7659, 0.5151], ["O", 0.1199, 0.2589, 0.8098], ["N", 0.8389, 0.0314, 0.3354], ["O", 0.1963, 0.3735, 0.7255], ["O", 0.8764, 0.2806, 0.493], ["Ga", 0.8024, 0.1281, 0.3928], ["Ga", 0.4807, 0.0473, 0.813], ["O", 0.3266, 0.0718, 0.8037], ["Ga", 0.8097, 0.9345, 0.6775], ["Ga", 1.0, 0.0576, 0.3749], ["Ga", 0.8685, 0.725, 0.432], ["Al", 0.7251, 0.1389, 0.7212], ["O", 0.4566, 0.0136, 0.6245], ["O", 0.0594, 0.5671, 0.2375], ["O", 0.1214, 0.9914, 0.3472], ["N", 0.7646, 0.7362, 0.6437], ["Al", 0.1109, 0.7913, 0.8668], ["O", 0.961, 0.3202, 0.5888], ["Al", 0.0144, 0.4241, 0.2775], ["O", 0.6837, 0.2387, 0.6742], ["Ga", 0.7304, 0.6532, 0.3095], ["O", 0.9675, 0.94, 0.4344], ["Ga", 0.194, 0.3529, 0.873], ["Al", 0.0481, 0.3463, 0.7664], ["O", 0.5988, 0.1675, 0.7621], ["O", 0.9856, 0.573, 0.5257], ["N", 0.0552, 0.1732, 0.5258], ["Ga", 0.3561, 0.5678, 0.4305], ["Al", 0.2863, 0.9783, 0.64], ["O", 0.826, 0.6523, 0.7681], ["O", 0.4595, 0.8711, 0.8074], ["Al", 0.0431, 0.2951, 0.4763], ["O", 0.5217, 0.3078, 0.4851], ["Ga", 0.4935, 0.5569, 0.834], ["Al", 0.2019, 0.7234, 0.254], ["Ga", 0.5737, 0.6336, 0.6199], ["O", 0.6256, 0.5853, 0.8814], ["O", 0.0659, 0.3913, 0.9008], ["Al", 0.1373, 0.7064, 0.6741], ["O", 0.7724, 0.9323, 0.5333], ["O", 0.2442, 0.5142, 0.5502], ["N", 0.8908, 0.1816, 0.7499], ["Al", 0.6042, 0.5148, 0.4683], ["O", 0.1334, 0.0887, 0.7507], ["Al", 0.0563, 0.5241, 0.8686], ["N", 0.9245, 0.0344, 0.6202], ["O", 0.1763, 0.8031, 0.6128], ["N", 0.0743, 0.517, 0.7928], ["Al", 0.015, 0.6553, 0.3474], ["Ga", 0.4376, 0.6165, 0.5363], ["Al", 0.3566, 0.2936, 0.6477], ["Al", 0.1047, 0.1305, 0.5953], ["O", 0.4874, 0.1292, 0.8792], ["Ga", 0.5556, 0.8619, 0.2712], ["H", 0.7063, 0.0251, 0.2004], ["H", 0.1297, 0.3218, 0.2251], ["H", 0.1883, 0.9206, 0.2066], ["H", 0.2779, 0.3597, 0.2445], ["H", 0.8992, 0.9547, 0.874], ["H", 0.5216, 0.1109, 0.9113], ["H", 0.8488, 0.5823, 0.8801], ["H", 0.5904, 0.5228, 0.9111]]}, "structure_after_r2scan": {"lattice_angstrom": [[10.97, 0.0, 0.0], [-5.485, 9.5, 0.0], [0.0, 0.0, 25.529]], "sites_fractional": [["W", 0.2474, 0.7658, 0.0618], ["S", 0.9148, 0.4339, 0.0001], ["S", 0.913, 0.4317, 0.1234], ["W", 0.414, 0.1001, 0.0624], ["S", 0.0801, 0.7656, 0.0008], ["S", 0.0805, 0.7659, 0.123], ["W", 0.2478, 0.2671, 0.0631], ["S", 0.9149, 0.9327, 0.9997], ["S", 0.9136, 0.9331, 0.123], ["W", 0.4142, 0.6002, 0.0622], ["S", 0.0826, 0.2663, 0.0009], ["S", 0.0781, 0.2645, 0.1232], ["W", 0.5803, 0.9327, 0.0614], ["S", 0.247, 0.5989, 0.0005], ["S", 0.2468, 0.5991, 0.1236], ["W", 0.5808, 0.4339, 0.0621], ["S", 0.2482, 0.1019, 0.0016], ["S", 0.2471, 0.0992, 0.1243], ["W", 0.7477, 0.7667, 0.0615], ["S", 0.4132, 0.4332, 0.001], ["S", 0.4157, 0.4345, 0.1238], ["W", 0.9143, 0.0991, 0.0611], ["S", 0.5804, 0.766, 0.0001], ["S", 0.5813, 0.7671, 0.1233], ["W", 0.7474, 0.2676, 0.0612], ["S", 0.4134, 0.9334, 0.0004], ["S", 0.4143, 0.9325, 0.1236], ["W", 0.9136, 0.5987, 0.0622], ["S", 0.5797, 0.267, 0.0004], ["S", 0.5816, 0.2674, 0.1234], ["W", 0.0809, 0.9334, 0.0618], ["S", 0.7481, 0.5997, 0.0005], ["S", 0.7475, 0.6005, 0.1235], ["W", 0.08, 0.4324, 0.062], ["S", 0.7472, 0.0999, 0.9997], ["S", 0.7477, 0.1014, 0.1217], ["N", 0.6899, 0.306, 0.5538], ["N", 0.4727, 0.7401, 0.5965], ["Ga", 0.1615, 0.9122, 0.4097], ["O", 0.3689, 0.6469, 0.3669], ["O", 0.222, 0.0856, 0.6207], ["N", 0.1757, 0.5685, 0.646], ["Al", 0.1787, 0.9572, 0.7597], ["N", 0.5044, 0.9526, 0.3228], ["O", 0.1631, 0.9429, 0.9011], ["Ga", 0.2895, 0.1108, 0.8759], ["N", 0.5867, 0.7105, 0.3002], ["Al", 0.0947, 0.6094, 0.4708], ["O", 0.296, 0.2741, 0.8914], ["Ga", 0.6833, 0.8372, 0.3584], ["N", 0.4311, 0.4913, 0.6692], ["Al", 0.5583, 0.2658, 0.7149], ["Al", 0.2719, 0.6614, 0.8112], ["N", 0.6259, 0.934, 0.6949], ["Ga", 0.506, 0.0836, 0.3705], ["O", 0.7395, 0.4982, 0.4362], ["O", 0.5301, 0.026, 0.5022], ["Ga", 0.4009, 0.8579, 0.4805], ["Ga", 0.3509, 0.8015, 0.3545], ["O", 0.202, 0.6992, 0.8694], ["N", 0.034, 0.7105, 0.4198], ["Ga", 0.0784, 0.7617, 0.5467], ["O", 0.7667, 0.7295, 0.374], ["O", 0.1764, 0.7388, 0.3241], ["O", 0.8654, 0.9027, 0.7377], ["N", 0.8847, 0.9395, 0.8353], ["N", 0.928, 0.4468, 0.3463], ["Al", 0.3674, 0.2329, 0.4418], ["N", 0.4199, 0.426, 0.4256], ["O", 0.9391, 0.2419, 0.2545], ["O", 0.6878, 0.0715, 0.5955], ["O", 0.6481, 0.4523, 0.7086], ["Al", 0.8791, 0.0655, 0.266], ["Ga", 0.7523, 0.393, 0.3798], ["O", 0.9542, 0.6162, 0.6918], ["Ga", 0.5249, 0.8074, 0.7515], ["O", 0.2177, 0.8829, 0.7029], ["Al", 0.8488, 0.1008, 0.5655], ["Ga", 0.8484, 0.8444, 0.5815], ["Ga", 0.5267, 0.5145, 0.7335], ["Al", 0.8017, 0.6224, 0.6965], ["N", 0.4601, 0.7151, 0.4755], ["O", 0.3538, 0.7055, 0.2594], ["Al", 0.2498, 0.2606, 0.7608], ["Ga", 0.0608, 0.3957, 0.3786], ["O", 0.2417, 0.3891, 0.2183], ["O", 0.7023, 0.6904, 0.4719], ["O", 0.652, 0.45, 0.3316], ["N", 0.5402, 0.5232, 0.5476], ["O", 0.3313, 0.6729, 0.7419], ["O", 0.4873, 0.2702, 0.618], ["Ga", 0.5594, 0.3677, 0.5579], ["O", 0.6793, 0.927, 0.4218], ["O", 0.9773, 0.9827, 0.2543], ["Al", 0.1284, 0.4056, 0.6057], ["Al", 0.3544, 0.5606, 0.3022], ["O", 0.1705, 0.8661, 0.2427], ["Ga", 0.9578, 0.6095, 0.789], ["N", 0.9908, 0.8602, 0.537], ["O", 0.343, 0.9141, 0.4113], ["O", 0.1603, 0.4523, 0.3155], ["N", 0.9371, 0.6061, 0.8694], ["Al", 0.6038, 0.1766, 0.6098], ["Ga", 0.4663, 0.3839, 0.3544], ["O", 0.3847, 0.418, 0.3018], ["Ga", 0.2902, 0.5333, 0.6924], ["O", 0.1959, 0.2949, 0.6227], ["O", 0.3756, 0.2256, 0.7106], ["N", 0.9966, 0.2078, 0.408], ["N", 0.6781, 0.2032, 0.4069], ["O", 0.9212, 0.7068, 0.3021], ["N", 0.5844, 0.68, 0.7775], ["Ga", 0.7813, 0.7816, 0.7961], ["O", 0.2171, 0.0689, 0.4576], ["Al", 0.6598, 0.8255, 0.478], ["Ga", 0.2735, 0.6841, 0.584], ["O", 0.3144, 0.5395, 0.8452], ["O", 0.4205, 0.1984, 0.3789], ["Al", 0.5522, 0.9179, 0.6259], ["Al", 0.9544, 0.0638, 0.7796], ["O", 0.4171, 0.391, 0.7872], ["Al", 0.043, 0.8892, 0.2844], ["O", 0.0958, 0.8047, 0.7977], ["Al", 0.0474, 0.0102, 0.4924], ["Al", 0.8766, 0.377, 0.5471], ["Ga", 0.6456, 0.2065, 0.4849], ["O", 0.7056, 0.9732, 0.2317], ["N", 0.141, 0.4761, 0.4461], ["N", 0.2299, 0.751, 0.5155], ["O", 0.1076, 0.2501, 0.811], ["N", 0.8279, 0.0195, 0.3357], ["O", 0.1844, 0.3654, 0.7269], ["O", 0.8629, 0.2522, 0.4972], ["Ga", 0.7918, 0.1151, 0.3936], ["Ga", 0.4684, 0.0375, 0.8143], ["O", 0.3165, 0.0653, 0.8043], ["Ga", 0.7973, 0.9227, 0.6771], ["Ga", 0.9885, 0.043, 0.3749], ["Ga", 0.8573, 0.7134, 0.4333], ["Al", 0.7133, 0.1284, 0.722], ["O", 0.4433, 0.0008, 0.6244], ["O", 0.0503, 0.5545, 0.2378], ["O", 0.1104, 0.9759, 0.3478], ["N", 0.7522, 0.724, 0.644], ["Al", 0.1013, 0.7876, 0.8683], ["O", 0.9505, 0.3065, 0.5906], ["Al", 0.0053, 0.411, 0.2773], ["O", 0.6688, 0.226, 0.6748], ["Ga", 0.7195, 0.6395, 0.31], ["O", 0.9556, 0.9267, 0.4343], ["Ga", 0.1859, 0.3489, 0.8731], ["Al", 0.0362, 0.3393, 0.7677], ["O", 0.5871, 0.157, 0.7633], ["O", 0.9732, 0.5532, 0.5258], ["N", 0.0481, 0.1583, 0.5263], ["Ga", 0.3438, 0.5537, 0.4306], ["Al", 0.2733, 0.9672, 0.6402], ["O", 0.8176, 0.645, 0.7675], ["O", 0.4449, 0.8605, 0.8077], ["Al", 0.0337, 0.2785, 0.4771], ["O", 0.5092, 0.2935, 0.4856], ["Ga", 0.4822, 0.5475, 0.8342], ["Al", 0.1921, 0.71, 0.2552], ["Ga", 0.5614, 0.6222, 0.6208], ["O", 0.6076, 0.5615, 0.8824], ["O", 0.0588, 0.3876, 0.9017], ["Al", 0.1256, 0.6954, 0.6746], ["O", 0.7596, 0.9204, 0.5323], ["O", 0.234, 0.5016, 0.5513], ["N", 0.8806, 0.1743, 0.7502], ["Al", 0.5911, 0.5015, 0.4684], ["O", 0.1211, 0.0795, 0.7515], ["Al", 0.0466, 0.5196, 0.8703], ["N", 0.9113, 0.0208, 0.6192], ["O", 0.1645, 0.7919, 0.6129], ["N", 0.0634, 0.511, 0.7942], ["Al", 0.0036, 0.6408, 0.3479], ["Ga", 0.4263, 0.604, 0.5365], ["Al", 0.3456, 0.2834, 0.6482], ["Al", 0.093, 0.123, 0.5963], ["O", 0.4757, 0.1168, 0.8813], ["Ga", 0.5467, 0.851, 0.2714], ["H", 0.6983, 0.0273, 0.2029], ["H", 0.1421, 0.3236, 0.2247], ["H", 0.1824, 0.9074, 0.2083], ["H", 0.2901, 0.3611, 0.2439], ["H", 0.8832, 0.9469, 0.8746], ["H", 0.4917, 0.0754, 0.9121], ["H", 0.8388, 0.5782, 0.8821], ["H", 0.5616, 0.4824, 0.906]]}, "definitions": "The barrier for holes is the channel's valence edge less the insulator's, and that for electrons is the insulator's conduction edge less the channel's. By our own rule, the glass's valence edge passes over one filled level for every 20 anions, which in oxides usually puts it 0.2 to 0.7 eV under the highest, and with nitrogen can put it further. Its conduction edge passes over up to as many empty levels that are spread over fewer than ten atoms.", "run_times": ["r²SCAN and HSE06 on the channel in our DFT code, 2 runs (3 to 12 atoms): 22 to 28 s each on 16 vCPUs (AMD EPYC, Intel Xeon).", "melt, quench and vibrations of the glass with PET-MAD, 6 runs (129 atoms): 1,003 to 2,839 s each on 4 vCPUs (AMD EPYC, Intel Xeon).", "r²SCAN relaxation of the glass in our DFT code, 6 runs (129 atoms): 113 to 293 s each on 16 vCPUs (AMD EPYC, Intel Xeon).", "levels of the glass in our DFT code, once with HSE06 and twice with dielectric-dependent PBE0, 6 runs (129 atoms): 234 to 451 s each on 16 vCPUs (AMD EPYC).", "melt and quench of the film with PET-MAD, 16 runs (154 atoms): 1,710 to 3,673 s each on 4 vCPUs (AMD EPYC, Intel Xeon).", "relaxation of the sheet on the film with PET-MAD and D3, 16 runs (190 atoms): 431 to 1,202 s each on 4 vCPUs (AMD EPYC, Intel Xeon).", "r²SCAN+rVV10 relaxation of the stack in our DFT code, 16 runs (190 atoms): 59 to 179 s each on 16 vCPUs (AMD EPYC, Intel Xeon)."]}